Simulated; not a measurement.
{"formula": "Ba2CaMg3Sn4", "space_group": "P-4m2", "property": "plasma frequency and Fermi velocity", "method": {"name": "r²SCAN", "program": "The DFT code and BoltzTraP2 26.3.1", "known_error": "In our tests on 28 metals, its plasma frequencies missed the measured ones by 13% in the median and were mostly too high, most of all in the magnets Fe and FeSn, at 1.7 and 2.6 times the measured."}, "notes": ["BoltzTraP2 interpolated the bands from 16555 irreducible k-points. The sums over the Fermi surface are at 300 K, without spin–orbit coupling. The plasma frequency is Drude's, unscreened. All electrons are taken to have one mean free path λ, which isn't calculated. Correlations that make electrons heavier are left out."], "values": {"plasma_frequency_eV": 3.65, "rms_fermi_velocity_1e5_m_per_s": 6.88, "resistivity_times_mean_free_path_1e-16_ohm_m2": 33.4, "lowest_plasma_frequency_eV": 0.47, "highest_plasma_frequency_eV": 4.46, "resistivity_times_mean_free_path_along_best_axis_1e-16_ohm_m2": 22.7, "resistivity_times_mean_free_path_along_worst_axis_1e-16_ohm_m2": 635}, "structure": {"cell": {"a": 4.985, "c": 12.477}, "sites": [["Ba", "2g", 0, 0.5, 0.2614], ["Ca", "1a", 0, 0, 0], ["Mg", "1b", 0.5, 0.5, 0], ["Mg", "2g", 0, 0.5, 0.6312], ["Sn", "1c", 0.5, 0.5, 0.5], ["Sn", "1d", 0, 0, 0.5], ["Sn", "2g", 0, 0.5, 0.8554]], "relaxed_in": "r²SCAN", "starting_structure": "a calculated one from the Alexandria database"}, "ground_state": {"method": "r²SCAN", "program": "dft", "energy_above_hull_meV_per_atom": 56, "magnetic_order": "none"}, "notes_on_the_results": {"notes": ["The plasma frequency is 4.46 eV in the ab plane and 0.47 along c, with a root mean square of 3.65. On their own k-mesh, these sums have 0.33 states per eV and atom at the Fermi level.", "The resistivity times λ is 22.7 × 10⁻¹⁶ Ω m² in the ab plane and 635 along c, with a harmonic mean of 33.4."]}, "run_times": {"this_property": ["r²SCAN single point with band energies (10 atoms, 144 k-points, bands at 40 k-points): 35 s on 4 vCPUs (AMD EPYC).", "r²SCAN single point with band energies, 22 runs (10 atoms, 144 k-points): from 16 s (bands at 84 k-points) to 2.8 min (bands at 2,759 k-points) on 16 vCPUs (AMD EPYC), summing to 31 min.", "BoltzTraP2, band interpolation and Boltzmann transport, 6 runs (10 atoms, 8 bands): from 6 s (40 irreducible k-points) to 75 s (3,010 irreducible k-points) on 4 vCPUs (AMD EPYC), summing to 2.0 min.", "BoltzTraP2, band interpolation and Boltzmann transport, 2 runs (10 atoms, 8 bands): 6.3 min (8,019 irreducible k-points) and 28 min (16,555 irreducible k-points) on 32 vCPUs.", "Together these used 27 vCPU-hours."]}}